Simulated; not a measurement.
{"formula": "Y2AuGa3", "space_group": "Fmmm", "property": "Mössbauer parameters", "of": {"nucleus": "197Au"}, "method": {"name": "r²SCAN", "program": "dft", "known_error": "Those of linear gold(I) were 11 to 38% too small, and those of square-planar gold(III) up to 1.9 mm/s off, most of all where the measured one is near zero."}, "notes": ["Spin–orbit coupling is left out, which can move the gradients at and beside Au. In our tests it moved some heavy elements' by next to nothing, and Bi's in Bi₂Se₃ by over half.", "The line was fitted to shifts from −1.47 to +2.45 mm/s, so one outside that range may be further off."], "structure": {"cell": {"a": 7.566, "b": 8.719, "c": 15.135}, "sites": [["Y", "8f", 0.25, 0.25, 0.25], ["Y", "8g", 0.2427, 0, 0], ["Au", "8i", 0, 0, 0.1686], ["Ga", "8i", 0, 0, 0.337], ["Ga", "16m", 0, 0.2463, 0.4178]], "relaxed_in": "r²SCAN", "starting_structure": "a calculated one from the Alexandria database"}, "values": {"sites": {"Au": {"isomer_shift_mm_per_s": null, "quadrupole_splitting_mm_per_s": 3.76, "Vzz_1e21_V_per_m2": 35.4, "asymmetry": 0.04, "Vzz_axis": "along a"}}}, "ground_state": {"method": "r²SCAN", "program": "dft", "energy_above_hull_meV_per_atom": 29, "magnetic_order": "none"}, "notes_on_the_results": {"notes": ["The parameters are for atoms at rest. Velocities are for the γ ray of 77.3 keV. The splitting has the sign of eQVzz, for the ground level's tabulated quadrupole moment Q of +547 mb (Stone, IAEA, INDC(NDS)-0833, 2021).", "At Au the isomer shift comes out as +4.37 mm/s.", "By Löwdin's projections in the DFT code, Au's d orbitals hold 9.54 electrons, and dxy + dx²−y² − (dxz + dyz)/2 − dz² is −0.08, with z along the axis of Vzz. These counts move charge from anions to cations, so they compare only between sites with like neighbours, and to about 0.03 electron. A positive imbalance makes Vzz more positive, but uneven p orbitals, which aren't counted, often outweigh it.", "The isomer shift is against a source in Pt, from the density at the nucleus by a straight line that is fitted to the measured shifts of 12 sites. It misses those by nearly a fifth of their range, so the shift isn't given as a value."]}, "run_times": {"this_property": ["r²SCAN single point with electric field gradients (12 atoms, 720 k-points): 1.8 min on 4 vCPUs (Intel Xeon).", "r²SCAN single point with electric field gradients on a coarser k-mesh as a check (12 atoms, 400 k-points): 42 s on 4 vCPUs (Intel Xeon).", "r²SCAN single point (12 atoms, 400 k-points): 15 s on 16 vCPUs (Intel Xeon).", "Together these used 14 vCPU-minutes."]}}